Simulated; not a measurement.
{"formula": "Ca2Ni2O5", "space_group": "Pbam", "property": "relaxed structure and formation energy", "method": {"name": "r²SCAN+U (U = 2.4 eV on Ni)", "program": "dft", "known_error": "On oxides and halides with a U in our tests, it missed measured formation enthalpies by 0.03 eV per atom and volumes by 1% on average. Its competing phases and elements may have used any of our builds. Put on one zero, their energies agreed within 0.13 meV per atom in nine of ten, but about one magnetic run in fifty ended in another state."}, "notes": ["A learned potential took the relaxation's first steps, and DFT finished it. No distortion of lower symmetry was looked for, except any that an order of spins or orbitals brings, so the crystal may be unstable against one.", "The hull is built from a list of measured and predicted phases of these elements, in the same method. Most of those were relaxed by a learned potential and then loosely by DFT, which in a few left the potential's cell as it was.", "The energies of the metals with a U, and of O₂, F₂ and Cl₂, each have a shift that is fitted to measured formation enthalpies.", "The states at the Fermi level are averaged over about 0.1 eV.", "A label such as O1 counts that element's sites, in the structure's order.", "The formation energy is relative to fcc Ca, Ni's fitted energy and O₂'s fitted energy.", "Our list of phases has no other structure of this formula, so none was compared.", "The relaxed crystal is itself among the listed phases, one from the Materials Project.", "r²SCAN+U can choose the wrong magnetic order, or give one to a crystal that really has none."], "caution": "Some of these results are doubtful; see the notes after them.", "structure": {"cell": {"a": 5.311, "b": 10.048, "c": 3.756}, "sites": [["Ca", "4g", 0.1936, 0.1308, 0], ["Ni", "4h", 0.2313, 0.3737, 0.5], ["O", "2b", 0, 0, 0.5], ["O", "4g", 0.2123, 0.3955, 0], ["O", "4h", 0.0777, 0.711, 0.5]], "relaxed_in": "r²SCAN+U (U = 2.4 eV on Ni)", "before_relaxation": {"source": "a calculated one from the Materials Project", "space_group": "Pbam", "cell": {"a": 5.35, "b": 10.314, "c": 3.786}, "sites": [["Ca", "4g", 0.1954, 0.1295, 0], ["Ni", "4h", 0.2285, 0.3741, 0.5], ["O", "2b", 0, 0, 0.5], ["O", "4g", 0.2098, 0.3991, 0], ["O", "4h", 0.08, 0.7118, 0.5]]}}, "values": {"formation_energy_eV_per_atom": -1.951, "energy_above_hull_meV_per_atom": 98, "band_gap_eV": 0.0, "states_at_fermi_level_per_eV_per_atom": 0.25, "unenhanced_sommerfeld_coefficient_mJ_per_K2_per_mol_of_atoms": 0.59, "density_g_per_cm3": 4.6, "volume_Å3_per_atom": 11.13, "magnetic_order": "ferromagnetic", "kind_of_order_is_decided_in_this_method": true, "net_moment_μB_per_formula_unit": 2.0, "dimensions_of_bonding": 3, "is_polar": false, "nearest_neighbours_Å": {"Ni–O": 1.85, "Ca–O": 2.38}, "neighbours": {"Ca": "10 O at 2.38 to 2.85 Å", "Ni": "5 O at 1.85 to 1.92 Å [NiO₅ square pyramid]", "O1": "2 Ni at 1.91 Å (180° apart) and 4 Ca at 2.51 Å", "O2": "2 Ni at 1.89 Å (165° apart) and 4 Ca at 2.42 to 2.77 Å", "O3": "2 Ni at 1.85 and 1.92 Å (149° apart) and 4 Ca (2 at 2.38 and 2 at 2.85 Å)"}, "shortest_distances_of_other_pairs_Å": {"Ca–Ni": 3.09, "Ca–Ca": 3.34, "Ni–Ni": 3.53}, "lowest_mixture_of_other_formulas": [{"formula": "Ca3Ni2O6", "space_group": "R-3c", "share_of_atoms": 0.688, "formation_energy_eV_per_atom": -2.285, "structure_is_by_analogy": true}, {"formula": "Ni7O8", "space_group": "Fm-3m", "share_of_atoms": 0.208, "formation_energy_eV_per_atom": -1.166, "structure_is_from": "our own calculations"}, {"formula": "CaO2", "space_group": "C2/c", "share_of_atoms": 0.104, "formation_energy_eV_per_atom": -2.259, "structure_is_from": "OQMD"}], "energy_above_that_mixture_meV_per_atom": 98}, "notes_on_the_results": {"notes": ["Through its 10 O, Ca shares faces with 5 Ca and 4 Ni, edges with 1 Ca and 4 Ni, and corners with 10 Ca. Through its 5 O, Ni shares faces with 4 Ca, edges with 4 Ca, and corners with 5 Ni (Ni–O–Ni 149 to 180°).", "Occupations of the d shells' natural orbitals, out of 1 for each spin, with U = 2.4 eV on Ni: Ni, majority 1.00, 0.99 × 2, 0.95, 0.74 and minority 1.00, 0.99 × 2, 0.30, 0.23.", "The electrons with a U may settle in several states, and this is the lowest that a search found in this cell.", "It has no gap, as the valence and conduction bands overlap, by at least 0.51 eV.", "The crystal comes out as a metal with its U, which suits insulators: a U favours moments, and an order of charges or orbitals that would open a gap can be missed."]}, "run_times": {"relaxation_and_ground_state": ["The learned potential PET-OMat, first guess at the structure, which DFT may not use (18 atoms): 14 s on 4 vCPUs (AMD EPYC).", "r²SCAN+U single point, 7 runs (18 atoms, spin-polarised): from 8 s (24 k-points, light settings) to 54 s (440 k-points) on 4 vCPUs (Intel Xeon), summing to 2.4 min.", "r²SCAN+U search for the lowest filling of the orbitals, 4 runs (spin-polarised, light settings): from 9 s (18 atoms, 18 k-points) to 49 s (36 atoms, 8 k-points) on 4 vCPUs, summing to 2.0 min.", "r²SCAN+U relaxation (18 atoms, 192 k-points, spin-polarised, 6 steps): 52 s on 16 vCPUs (AMD EPYC).", "r²SCAN+U single point (18 atoms, 140 k-points, light settings): 16 s on 4 vCPUs (AMD EPYC).", "r²SCAN+U single point, 26 runs (spin-polarised): from 10 s (18 atoms, 160 k-points, light settings) to 41 s (18 atoms, 440 k-points) on 16 vCPUs (AMD EPYC), summing to 8.5 min.", "r²SCAN+U relaxation, 3 runs (spin-polarised): from 40 s (18 atoms, 192 k-points, 5 steps) to 53 s (36 atoms, 96 k-points, 7 steps) on 16 vCPUs (AMD EPYC), summing to 2.4 min.", "r²SCAN+U single point with band energies (18 atoms, 440 k-points, bands at 219 k-points, spin-polarised): 5 s on one H100 GPU.", "r²SCAN+U single point with band energies, 2 runs (18 atoms, 440 k-points, spin-polarised): 53 s (bands at 315 k-points) and 58 s (bands at 316 k-points) on 16 vCPUs (Intel Xeon).", "r²SCAN+U single point with band energies, 4 runs (18 atoms, 440 k-points, spin-polarised): from 43 s (bands at 10 k-points) to 95 s (bands at 13 k-points) on 4 vCPUs, summing to 4.3 min.", "Together these used 4.2 vCPU-hours and 5 s of an H100."]}}